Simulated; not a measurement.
{"formula": "CuNiCoS4", "space_group": "Imma", "property": "relaxed structure and formation energy", "method": {"name": "r²SCAN", "program": "dft", "known_error": "On compounds other than oxides and halides in our tests, it missed measured formation enthalpies by 0.06 eV per atom and volumes by 1.6% on average. Its competing phases and elements may have used any of our builds. Put on one zero, their energies agreed within 0.13 meV per atom in nine of ten, but about one magnetic run in fifty ended in another state."}, "notes": ["A learned potential took the relaxation's first steps, and DFT finished it. No distortion of lower symmetry was looked for, except any that an order of spins or orbitals brings, so the crystal may be unstable against one.", "The hull is built from a list of measured and predicted phases of these elements, in the same method. Most of those were relaxed by a learned potential and then loosely by DFT, which in a few left the potential's cell as it was.", "In our tests the cohesive energies of 22 transition metals missed by 0.4 eV per atom on average, and a compound carries its elements' errors in proportion.", "The states at the Fermi level are averaged over about 0.1 eV.", "A label such as S1 counts that element's sites, in the structure's order.", "Our list of phases has no other structure of this formula, so none was compared.", "The relaxed crystal is itself among the listed phases, one from the Materials Project."], "values": {"formation_energy_eV_per_atom": -0.49, "energy_above_hull_meV_per_atom": 0, "cohesive_energy_eV_per_atom": 4.07, "band_gap_eV": 0.0, "states_at_fermi_level_per_eV_per_atom": 0.31, "unenhanced_sommerfeld_coefficient_mJ_per_K2_per_mol_of_atoms": 0.73, "density_g_per_cm3": 4.83, "volume_Å3_per_atom": 15.21, "magnetic_order": "none", "dimensions_of_bonding": 3, "is_polar": false, "nearest_neighbours_Å": {"Co–S": 2.25, "Cu–S": 2.25, "Ni–S": 2.27}, "neighbours": {"Cu": "4 S at 2.25 Å [CuS₄ tetrahedron]", "Ni": "6 S at 2.27 Å [NiS₆ octahedron, angles 83 to 97°]", "Co": "6 S at 2.25 Å [CoS₆ octahedron, angles 84 to 96°]", "S1": "2 Co at 2.25 Å, 1 Cu at 2.25 Å and 1 Ni at 2.27 Å", "S2": "1 Co at 2.25 Å, 1 Cu at 2.25 Å and 2 Ni at 2.27 Å"}, "shortest_distances_of_other_pairs_Å": {"Co–Co": 3.34, "Ni–Co": 3.35, "Ni–Ni": 3.37, "Cu–Ni": 3.9, "Cu–Co": 3.94}, "lowest_mixture_of_other_formulas": [{"formula": "CuCo2S4", "space_group": "Fd-3m", "share_of_atoms": 0.5, "formation_energy_eV_per_atom": -0.516, "structure_is_from": "the Materials Project"}, {"formula": "CuNi2S4", "space_group": "Fd-3m", "share_of_atoms": 0.5, "formation_energy_eV_per_atom": -0.431, "structure_is_by_analogy": true}], "energy_above_that_mixture_meV_per_atom": -17}, "structure": {"cell": {"a": 6.672, "b": 6.748, "c": 9.457}, "sites": [["Cu", "4e", 0, 0.25, 0.6277], ["Ni", "4a", 0, 0, 0], ["Co", "4c", 0.25, 0.25, 0.25], ["S", "8h", 0, 0.0269, 0.2396], ["S", "8i", 0.2273, 0.25, 0.0131]], "relaxed_in": "r²SCAN", "before_relaxation": {"source": "a calculated one from the Materials Project", "space_group": "Imma", "cell": {"a": 6.69, "b": 6.756, "c": 9.493}, "sites": [["Cu", "4e", 0, 0.25, 0.6265], ["Ni", "4a", 0, 0, 0], ["Co", "4c", 0.25, 0.25, 0.25], ["S", "8h", 0, 0.0278, 0.2397], ["S", "8i", 0.2264, 0.25, 0.0145]]}}, "notes_on_the_results": {"notes": ["Through its 4 S, Cu shares corners with 6 Ni and 6 Co. Through its 6 S, Ni shares edges with 2 Ni and 4 Co, and corners with 6 Cu. Through its 6 S, Co shares edges with 4 Ni and 2 Co, and corners with 6 Cu.", "The formation energy is relative to fcc Cu, ferromagnetic fcc Ni, ferromagnetic fcc Co (lower in r²SCAN than its usual form) and orthorhombic S₈.", "No lower state came from starting with parallel or opposed spins."]}, "run_times": {"relaxation_and_ground_state": ["The learned potential PET-OMat, first guess at the structure, which DFT may not use (14 atoms): 9 s on 4 vCPUs (AMD EPYC).", "r²SCAN single point, 2 runs (14 atoms): 18 s (6×6×6 k-mesh, light settings) and 20 s (48 k-points, spin-polarised) on 4 vCPUs (AMD EPYC).", "r²SCAN single point, 17 runs: from 9 s (14 atoms, 6×6×6 k-mesh, spin-polarised, light settings) to 47 s (28 atoms, 108 k-points, spin-polarised, light settings) on 16 vCPUs (AMD EPYC), summing to 6.2 min.", "r²SCAN relaxation (14 atoms, 192 k-points, 5 steps): 13 s on 16 vCPUs (AMD EPYC).", "r²SCAN single point, 2 runs (spin-polarised, light settings): 2.3 min (28 atoms, 96 k-points) and 5.0 min (14 atoms, 192 k-points) on 16 vCPUs (AMD EPYC).", "r²SCAN single point with band energies (14 atoms, 6×6×6 k-mesh, bands at 176 k-points): 15 s on 16 vCPUs (AMD EPYC).", "Together these used 3.8 vCPU-hours."]}}